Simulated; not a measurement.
{"formula": "RbCaIrH6", "space_group": "F-43m", "property": "orbital make-up of the electronic states", "method": {"name": "r²SCAN, with Löwdin's projections of the states", "program": "our DFT code", "known_error": "In our tests on 61 crystals, our DFT code and VASP agreed within 0.05 eV on a centre and 1 point on a share nine times in ten, but another choice of orbitals often changes a share by 10 to 60% of itself, and typically moves a centre by 0.1 eV, or by 0.3 for an early metal's d and 0.7 for a metal's p."}, "notes": ["Our DFT code projects the states on free atoms' orbitals, made orthogonal by Löwdin's method, and our own script averages over energy, so counts and shares are approximate.", "A shell's centre is the mean energy of the middle 80% of its filled states, over all its element's atoms, and its marks are the means around their 10% and 90% points. Its count includes its share of the bonds, so a formally empty shell has one too.", "Energies are from the valence-band top, and states are counted down to −12 eV, or −17 for Rb 4p. A shell may have gaps between its marks, so its centre is a mean and needn't be a level. Weight in a distant band can pull a mark far out, and the centre too.", "The shares of the highest filled and the lowest empty state are means over any states that are degenerate with them. Those within 0.3 eV can differ, since a flatter band nearby can outweigh that state.", "The rest of the states lies in shells that aren't named, such as most elements' outer s, or in no orbital, as between the atoms. Most metals' empty p shells aren't projected on, so their neighbours' counts and shares take in part of that weight.", "The empty d shell of Ca is projected on for the shares, and not for the counts.", "The d shell of Ca is wide enough to take in part of the neighbours' states, so its weight in the filled states can be too high.", "These states are calculated without spin–orbit coupling, which would split Ir 5d and Rb 4p.", "The remaining notes are on the crystal's structure and ground state.", "The gap in r²SCAN is typically 20 to 30% too narrow, by our tests.", "With spin–orbit coupling a gap in r²SCAN is usually too narrow, so it needn't be nearer the real one than the gap without."], "caution": "The crystal's structure or ground state is in some doubt; see the notes after the results.", "values": {"filled_shells": {"Rb 4p": {"electrons_per_atom": 6.0, "centre_eV": -8.84, "lower_mark_eV": -9.0, "upper_mark_eV": -7.6}, "Ir 5d": {"electrons_per_atom": 8.2, "centre_eV": -1.06, "lower_mark_eV": -3.9, "upper_mark_eV": 0.0}, "H 1s": {"electrons_per_atom": 1.3, "centre_eV": -2.16, "lower_mark_eV": -5.0, "upper_mark_eV": -0.7}}, "shares_within_0.3_eV_of_the_valence_band_top_percent": {"Ir 5d": 89, "H 1s": 6, "Ca 3d": 2, "the rest": 3}, "shares_within_0.3_eV_of_the_conduction_band_bottom_percent": {"Ca 3d": 36, "Ir 5d": 28, "H 1s": 23, "the rest": 13}, "shares_of_the_highest_filled_state_percent": {"Ir 5d": 81, "H 1s": 14, "Ca 3d": 1, "the rest": 3}, "shares_of_the_lowest_empty_state_percent": {"Ca 3d": 32, "Ir 5d": 30, "H 1s": 25, "the rest": 13}}, "structure": {"cell": {"a": 7.733}, "sites": [["Rb", "4a", 0, 0, 0], ["Ca", "4b", 0.5, 0.5, 0.5], ["Ir", "4c", 0.25, 0.25, 0.25], ["H", "24g", 0.0334, 0.25, 0.25]], "relaxed_in": "r²SCAN", "starting_structure": "a calculated one, made by putting other elements into a structure from the Materials Project or the Crystallography Open Database and relaxing it with the learned potential PET-OMat"}, "ground_state": {"method": "r²SCAN", "program": "our DFT code", "energy_above_hull_meV_per_atom": 70, "magnetic_order": "none"}, "notes_on_the_results": {"notes": ["The highest energy at which Rb 4p holds most of the states is −8.70 eV, and the next band begins 2.75 eV above that.", "The remaining notes are on the crystal's structure and ground state.", "The crystal lies 70 meV per atom above another structure of this formula, one from our own calculations in space group P2_1/m."]}, "run_times": {"this_property": ["Our DFT code, r²SCAN single point with density of states, 2 runs (9 atoms, 6×6×6 k-mesh, 13×13×13 k-mesh for the density of states): 8 s each on 4 vCPUs (AMD EPYC).", "Of these, the runs added for the analysis of the shells (methods run: r²SCAN) used 32 vCPU-seconds.", "Of these, the runs added for the analysis of the band edges (methods run: r²SCAN) used 32 vCPU-seconds.", "A calculation may also rest on runs that weren't added for it."]}}